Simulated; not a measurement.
{"material": "Ti₂N on Si(001)", "family": "metallic compounds on silicon and germanium", "design": {"semiconductor": "Si", "face": "(001)", "contact": "Ti2N"}, "name": "Ti₂N on Si(001)", "semiconductor": "Si", "semiconductor_face": "(001)", "contact": "Ti2N", "contact_structure": "relaxed from COD 1100031", "contact_space_group": "P4_2/mnm", "spin": "none, so any magnetic order is left out", "terminating_element": null, "segregated_element": null, "method": "Periodic cells of alternating semiconductor and contact, each with two interfaces and its own orientation of the contact, which takes the strain. The learned potential PET-MAD chose each cell's endings and arrangement. Our DFT code then relaxed all but the semiconductor's middle in r²SCAN (PAW, 480 eV). A barrier joins r²SCAN's Fermi level to the bulk's HSE06 band edges through the electrostatic potential in that middle, with spin–orbit coupling in the valence edge. It and the interface energy are means of the cell's two interfaces. The interface energy is against the bulk semiconductor and the strained contact, whose strain energy is the learned potential's, at the chemical potentials given, which are in the middle of any range that is left free, and against the pure element for any added atoms. That with no reservoir has each cell at the potentials that favour it least, of those that the two crystals allow. A relaxation has settled once its forces are under 0.12 eV/Å and the next step promises under 0.03 eV, or once they are under 0.35 eV/Å and two steps have gained under 0.03 eV.", "check_against_measurements": {"summary": "This method failed its comparison with measurements on such contacts. Against published barriers of 12 compound contacts on Si and Ge, half of them sputtered nitrides and most with one reading, it was 0.30 eV off (root mean square). The difference between two contacts was 0.36 eV off, which is worse than the 0.26 eV of predicting none, and had the right sign in only 7 of 18 pairs that differ by 0.2 eV or more. Three of the nitrides, including the worst miss, had an amorphous layer at the interface, which the calculation lacks, but it fails without them too. SiGe and interface energies are unchecked. So these values are this method's, and aren't known to be a real contact's.", "properties": {}}, "notes": ["every interface is clean and at 0 K; the search lets the outer 3 to 4 Å of each crystal mix, which for a reactive metal can take up most or all of the contact, as that may be only 11 Å thick", "the search is short and can miss the lowest arrangement, and the barriers have no image lowering or band bending", "the k-mesh is shifted to leave out the zone's centre, so states at a band's very edge aren't sampled; a negative barrier means that the Fermi level lies in the band, and its size is rough", "VASP supplied the band edges' small steps from the k-mesh to the true extrema, and the spin–orbit shift"], "caution": "Some of these results are doubtful; see the notes after them.", "electron_barrier_eV": 0.42, "hole_barrier_eV": 0.7, "hse06_band_gap_eV": 1.12, "interface_energy_J_per_m2": 1.45, "interface_energy_with_no_reservoir_J_per_m2": 1.75, "values_are": "means over the cells", "cells_without_a_result": 0, "barrier_standard_error_eV": 0.1, "barrier_standard_error_is": "from the 0.14 eV by which such a contact's cells usually scatter", "chemical_potentials_against_the_elements_eV": {"Si": 0.0, "Ti": -1.1, "N": -2.2}, "cells": [{"contact_face": "(001)", "contact_strains_percent": [-1.4, -1.4], "area_angstrom2": 118.4, "formula": "N48Si127Ti102", "electron_barrier_eV": 0.51, "hole_barrier_eV": 0.61, "interface_energy_J_per_m2": 1.75, "rough_electron_barriers_at_the_semiconductors_upper_and_lower_faces_from_the_field_in_its_middle_eV": [0.56, 0.45], "depth_of_the_deepest_atom_whose_bonding_differs_from_the_bulks_angstrom": 4.0, "k_mesh": [4, 4, 1], "largest_force_eV_per_angstrom": 0.1, "relaxation_settled": true, "thickest_mixed_layer_angstrom": 0.5, "contact_atoms": 150, "contact_atoms_over_3.6_angstrom_from_the_semiconductors": 95, "structure_from_the_learned_potential": {"lattice_angstrom": [[7.693, 7.693, 0.0], [-7.693, 7.693, 0.0], [-0.107, -4.572, 36.719]], "species": ["Ti", "Ti", "Ti", "Ti", "N", "N", "N", "N", "N", "Ti", "Ti", "Ti", "Ti", "Ti", "Ti", "Ti", "Ti", "N", "Ti", "Ti", "Ti", "Ti", "N", "Ti", "Ti", "Ti", "Ti", "N", "N", "N", "Ti", "Ti", "N", "Ti", "N", "Ti", "N", "Ti", "Ti", "Ti", "Ti", "Ti", "N", "Ti", "Si", "Si", "Si", "Si", "Si", "Si", "Si", "Si", "Ti", "Si", "Si", "Si", "Si", "Si", "Si", "Si", "Si", "Si", "Si", "Si", "Si", "Si", "Si", "Si", "Si", "Si", "Si", "Si", "Si", "Si", "Si", "Si", "Si", "Si", "Si", "Si", "Si", "Si", "Si", "Si", "Si", "Si", "Si", "Si", "Si", "Si", "Si", "Si", "Si", "Si", "Si", "Si", "Si", "Si", "Si", "Si", "Si", "Si", "Si", "Si", "Si", "Si", "Si", "Si", "Si", "Si", "Si", "Si", "Si", "Si", "Si", "Si", "Si", "Si", "Si", "Si", "Si", "Si", "Si", "Si", "Si", "Si", "Si", "Si", "Si", "Si", "Si", "Si", "Si", "Si", "Si", "Si", "Si", "Si", "Si", "Si", "Si", "Si", "Si", "Si", "Si", "Si", "Si", "Si", "Si", "Si", "Si", "Si", "Si", "Si", "Si", "Si", "Si", "Si", "Si", "Si", "Si", "Si", "Si", "Si", "Si", "Ti", "Si", "Si", "Si", "Si", "Si", "Si", "Si", "Ti", "Ti", "Ti", "Ti", "Ti", "Ti", "N", "Ti", "Ti", "Ti", "Ti", "N", "N", "N", "N", "N", "N", "Ti", "N", "N", "Ti", "Ti", "Ti", "Ti", "Ti", "Ti", "Ti", "Ti", "Ti", "Ti", "Ti", "Ti", "Ti", "Ti", "Ti", "Ti", "Ti", "Ti", "N", "N", "N", "N", "N", "Ti", "Ti", "Ti", "Ti", "Ti", "Ti", "N", "N", "N", "N", "N", "Ti", "Ti", "Ti", "Ti", "Ti", "Ti", "Ti", "Ti", "Ti", "Ti", "Ti", "Ti", "Ti", "Ti", "Ti", "N", "N", "N", "N", "N", "Ti", "Ti", "Ti", "Ti", "Ti", "N", "N", "N", "N", "N", "Ti", "Ti", "Ti", "Ti", "Ti", "Ti", "Ti", "Ti", "Ti", "Ti", "Ti", "Ti", "Ti", "Ti", "Ti", "N", "N", "N", "N", "N"], "cartesian_positions_angstrom": [[6.938, 7.957, -14.567], [4.416, 6.716, -14.565], [-0.259, 8.271, -14.551], [2.276, 9.514, -14.543], [4.117, 10.42, -14.55], [2.568, 5.837, -14.55], [-2.076, 7.352, -14.548], [-0.484, 11.963, -14.535], [1.058, 1.196, -14.535], [-1.75, 3.654, -14.532], [-4.832, 9.831, -14.522], [0.746, 4.914, -14.524], [-2.322, 11.067, -14.517], [1.342, 12.879, -14.473], [-3.868, 6.421, -14.475], [4.764, 9.131, -13.091], [0.364, 2.462, -13.064], [5.697, 7.323, -13.07], [-1.394, 6.074, -13.069], [-2.742, 8.642, -13.055], [3.223, 4.602, -13.042], [1.935, 7.104, -13.043], [0.96, 8.884, -13.03], [-5.988, 7.648, -13.014], [-1.082, 13.219, -13.009], [3.505, 11.681, -13.015], [0.084, 10.7, -12.989], [-3.599, 10.49, -12.977], [-0.493, 4.269, -12.964], [-5.059, 5.845, -12.846], [2.22, 9.586, -11.56], [6.919, 8.04, -11.566], [0.997, 1.173, -11.526], [-0.435, 8.244, -11.556], [2.637, 5.938, -11.516], [4.544, 6.568, -11.512], [4.15, 10.276, -11.518], [-4.983, 9.922, -11.478], [0.863, 4.88, -11.449], [1.42, 12.735, -11.397], [-2.34, 11.056, -11.408], [-1.771, 3.642, -11.421], [-0.481, 11.932, -11.288], [-3.594, 6.294, -11.28], [4.509, 8.792, -10.426], [-3.096, 8.684, -10.43], [-0.789, 13.532, -10.403], [-1.038, 6.058, -10.398], [3.508, 11.563, -10.354], [0.142, 10.396, -10.294], [3.179, 4.607, -10.307], [0.385, 2.421, -10.272], [2.178, 7.41, -10.096], [-5.19, 5.875, -8.983], [2.116, 9.889, -8.99], [-1.649, 9.634, -8.876], [-1.626, 1.888, -8.875], [-5.441, 9.668, -8.849], [5.212, 5.806, -8.87], [1.393, 5.43, -8.785], [-2.578, 5.844, -8.675], [-5.704, 7.714, -7.57], [-2.015, 11.573, -7.542], [-1.967, 3.846, -7.522], [1.917, 7.646, -7.562], [1.998, 11.692, -7.507], [5.803, 7.666, -7.486], [-1.895, 7.735, -7.431], [1.9, 3.728, -7.343], [0.057, -0.02, -6.16], [-0.067, 3.832, -6.098], [3.855, 11.512, -6.097], [-3.845, 7.734, -6.114], [-3.845, 11.533, -6.075], [3.843, 7.701, -6.151], [0.038, 7.686, -6.126], [-0.015, 11.582, -6.198], [0.0, 1.923, -4.76], [0.0, 5.77, -4.76], [-3.846, 5.77, -4.76], [-3.846, 9.616, -4.76], [3.846, 5.77, -4.76], [3.846, 9.616, -4.76], [0.0, 9.616, -4.76], [0.0, 13.462, -4.76], [-5.77, 5.77, -3.4], [1.923, 1.923, -3.4], [-1.923, 1.923, -3.4], [-1.923, 5.77, -3.4], [-1.923, 9.616, -3.4], [5.77, 5.77, -3.4], [1.923, 5.77, -3.4], [1.923, 9.616, -3.4], [-5.77, 7.693, -2.04], [1.923, 3.846, -2.04], [-1.923, 3.846, -2.04], [-1.923, 7.693, -2.04], [-1.923, 11.539, -2.04], [5.77, 7.693, -2.04], [1.923, 7.693, -2.04], [1.923, 11.539, -2.04], [3.846, 11.539, -0.68], [-3.846, 7.693, -0.68], [0.0, 0.0, -0.68], [0.0, 3.846, -0.68], [0.0, 7.693, -0.68], [0.0, 11.539, -0.68], [3.846, 3.846, -0.68], [3.846, 7.693, -0.68], [-3.846, 5.77, 0.68], [-3.846, 9.616, 0.68], [0.0, 1.923, 0.68], [0.0, 5.77, 0.68], [0.0, 9.616, 0.68], [0.0, 13.462, 0.68], [3.846, 5.77, 0.68], [3.846, 9.616, 0.68], [-1.923, 1.923, 2.04], [-1.923, 5.77, 2.04], [1.923, 13.462, 2.04], [-5.77, 9.616, 2.04], [1.923, 5.77, 2.04], [1.923, 9.616, 2.04], [-1.923, 9.616, 2.04], [5.77, 5.77, 2.04], [-1.923, 3.846, 3.4], [-1.923, 7.693, 3.4], [-5.77, 7.693, 3.4], [1.923, 3.846, 3.4], [1.923, 7.693, 3.4], [1.923, 11.539, 3.4], [-1.923, 11.539, 3.4], [5.77, 7.693, 3.4], [0.0, 0.0, 4.76], [0.0, 3.846, 4.76], [-3.846, 3.846, 4.76], [-3.846, 7.693, 4.76], [3.846, 3.846, 4.76], [3.846, 7.693, 4.76], [0.0, 7.693, 4.76], [0.0, 11.539, 4.76], [0.02, 1.921, 6.114], [-0.084, 5.8, 6.146], [-3.831, 5.756, 6.105], [-3.841, 9.642, 6.082], [3.862, 5.775, 6.174], [3.872, 9.602, 6.099], [-0.092, 9.582, 6.162], [0.062, 13.458, 6.13], [-5.726, 9.579, 7.454], [1.919, 9.41, 7.379], [1.838, 5.689, 7.476], [-1.895, 1.986, 7.486], [2.001, 13.365, 7.518], [5.881, 5.869, 7.511], [-2.021, 5.932, 7.58], [-2.058, 9.675, 7.59], [6.555, 7.833, 8.753], [2.351, 7.533, 8.806], [1.483, 3.762, 8.821], [-2.151, 3.924, 8.8], [-5.05, 7.735, 8.77], [-2.25, 11.702, 8.858], [1.704, 11.193, 8.821], [-2.495, 7.834, 9.064], [-5.073, 5.46, 10.105], [3.748, 10.548, 9.891], [-0.682, 10.981, 10.39], [-0.386, 3.797, 10.339], [-6.905, 7.683, 10.336], [0.996, 8.393, 10.468], [5.553, 6.852, 10.556], [2.568, 4.774, 10.582], [-1.388, 1.479, 11.4], [3.184, 7.112, 11.387], [1.652, 2.515, 11.431], [-4.362, 7.747, 11.401], [1.603, 10.791, 11.462], [-1.338, 8.61, 11.471], [-3.714, 5.901, 11.522], [0.239, 6.057, 11.537], [-2.719, 4.186, 11.524], [-2.779, 12.316, 11.543], [0.074, 13.245, 11.654], [-2.089, 10.397, 11.595], [2.349, 8.92, 11.612], [-5.19, 8.981, 12.894], [-2.15, 2.771, 12.923], [1.028, 11.975, 13.054], [-0.637, 7.31, 12.977], [3.723, 9.557, 12.982], [-1.39, 12.796, 13.094], [3.893, 5.954, 13.018], [-4.967, 5.293, 13.05], [-2.435, 6.451, 13.046], [-6.989, 8.016, 13.054], [-3.404, 9.895, 13.053], [-0.32, 3.676, 13.049], [-0.757, 10.932, 13.111], [2.246, 4.878, 13.111], [5.675, 6.966, 13.122], [1.114, 8.343, 13.114], [0.151, 13.233, 14.52], [-2.907, 12.357, 14.507], [1.821, 2.462, 14.514], [-4.572, 7.728, 14.518], [-1.493, 1.588, 14.516], [-2.797, 4.031, 14.521], [0.038, 6.111, 14.542], [-1.28, 8.57, 14.571], [1.617, 10.789, 14.6], [2.474, 8.951, 14.548], [-2.118, 10.44, 14.575], [-3.702, 5.878, 14.566], [7.077, 7.446, 14.575], [0.941, 4.287, 14.595], [3.334, 7.112, 14.599], [1.203, 8.321, 16.086], [-0.335, 3.692, 16.086], [5.801, 6.838, 16.105], [-3.401, 9.861, 16.069], [-4.957, 5.269, 16.081], [-0.603, 7.368, 16.09], [-2.164, 2.795, 16.074], [4.017, 5.849, 16.078], [-5.217, 8.941, 16.073], [0.922, 12.035, 16.084], [3.729, 9.55, 16.081], [2.206, 4.917, 16.095], [-7.037, 8.026, 16.069], [-0.859, 11.041, 16.11], [-2.433, 6.464, 16.081], [1.574, 10.768, 17.614], [0.027, 6.14, 17.613], [-1.519, 1.547, 17.61], [-3.036, 12.306, 17.603], [-4.592, 7.691, 17.602], [3.372, 7.108, 17.613], [1.844, 2.489, 17.605], [0.289, 13.266, 17.608], [-1.24, 8.631, 17.611], [-2.788, 4.035, 17.608], [2.468, 8.936, 17.614], [0.934, 4.312, 17.606], [7.088, 7.415, 17.606], [-2.143, 10.465, 17.609], [-3.691, 5.863, 17.608], [1.219, 8.312, 19.145], [-0.331, 3.697, 19.129], [5.828, 6.782, 19.133], [-3.395, 9.847, 19.126], [-4.941, 5.247, 19.137], [-0.603, 7.392, 19.138], [-2.163, 2.788, 19.138], [4.009, 5.859, 19.135], [-5.225, 8.939, 19.128], [0.936, 12.019, 19.137], [3.715, 9.556, 19.143], [2.186, 4.941, 19.134], [-7.051, 8.027, 19.133], [-0.88, 11.091, 19.13], [-2.432, 6.484, 19.135], [1.579, 10.76, 20.672], [0.023, 6.148, 20.665], [-1.528, 1.528, 20.656], [-3.052, 12.297, 20.648], [-4.596, 7.694, 20.656], [3.378, 7.112, 20.676], [1.838, 2.499, 20.649], [0.309, 13.269, 20.661], [-1.219, 8.639, 20.663], [-2.794, 4.039, 20.661], [2.469, 8.932, 20.687], [0.922, 4.32, 20.656], [7.087, 7.401, 20.658], [-2.134, 10.465, 20.643], [-3.681, 5.874, 20.664]]}, "structure_relaxed_in_r2scan": {"lattice_angstrom": [[7.693, 7.693, 0.0], [-7.693, 7.693, 0.0], [-0.107, -4.573, 36.689]], "species": ["Ti", "Ti", "Ti", "Ti", "N", "N", "N", "N", "N", "Ti", "Ti", "Ti", "Ti", "Ti", "Ti", "Ti", "Ti", "N", "Ti", "Ti", "Ti", "Ti", "N", "Ti", "Ti", "Ti", "Ti", "N", "N", "N", "Ti", "Ti", "N", "Ti", "N", "Ti", "N", "Ti", "Ti", "Ti", "Ti", "Ti", "N", "Ti", "Si", "Si", "Si", "Si", "Si", "Si", "Si", "Si", "Ti", "Si", "Si", "Si", "Si", "Si", "Si", "Si", "Si", "Si", "Si", "Si", "Si", "Si", "Si", "Si", "Si", "Si", "Si", "Si", "Si", "Si", "Si", "Si", "Si", "Si", "Si", "Si", "Si", "Si", "Si", "Si", "Si", "Si", "Si", "Si", "Si", "Si", "Si", "Si", "Si", "Si", "Si", "Si", "Si", "Si", "Si", "Si", "Si", "Si", "Si", "Si", "Si", "Si", "Si", "Si", "Si", "Si", "Si", "Si", "Si", "Si", "Si", "Si", "Si", "Si", "Si", "Si", "Si", "Si", "Si", "Si", "Si", "Si", "Si", "Si", "Si", "Si", "Si", "Si", "Si", "Si", "Si", "Si", "Si", "Si", "Si", "Si", "Si", "Si", "Si", "Si", "Si", "Si", "Si", "Si", "Si", "Si", "Si", "Si", "Si", "Si", "Si", "Si", "Si", "Si", "Si", "Si", "Si", "Si", "Si", "Si", "Si", "Ti", "Si", "Si", "Si", "Si", "Si", "Si", "Si", "Ti", "Ti", "Ti", "Ti", "Ti", "Ti", "N", "Ti", "Ti", "Ti", "Ti", "N", "N", "N", "N", "N", "N", "Ti", "N", "N", "Ti", "Ti", "Ti", "Ti", "Ti", "Ti", "Ti", "Ti", "Ti", "Ti", "Ti", "Ti", "Ti", "Ti", "Ti", "Ti", "Ti", "Ti", "N", "N", "N", "N", "N", "Ti", "Ti", "Ti", "Ti", "Ti", "Ti", "N", "N", "N", "N", "N", "Ti", "Ti", "Ti", "Ti", "Ti", "Ti", "Ti", "Ti", "Ti", "Ti", "Ti", "Ti", "Ti", "Ti", "Ti", "N", "N", "N", "N", "N", "Ti", "Ti", "Ti", "Ti", "Ti", "N", "N", "N", "N", "N", "Ti", "Ti", "Ti", "Ti", "Ti", "Ti", "Ti", "Ti", "Ti", "Ti", "Ti", "Ti", "Ti", "Ti", "Ti", "N", "N", "N", "N", "N"], "cartesian_positions_angstrom": [[6.935, 7.97, -14.555], [4.414, 6.715, -14.573], [-0.252, 8.258, -14.536], [2.274, 9.525, -14.558], [4.113, 10.419, -14.543], [2.569, 5.839, -14.53], [-2.071, 7.346, -14.565], [-0.484, 11.956, -14.533], [1.059, 1.196, -14.516], [-1.751, 3.652, -14.523], [-4.837, 9.833, -14.52], [0.744, 4.912, -14.516], [-2.323, 11.056, -14.512], [1.34, 12.867, -14.479], [-3.864, 6.423, -14.468], [4.759, 9.128, -13.074], [0.369, 2.476, -13.02], [5.687, 7.323, -13.092], [-1.406, 6.085, -13.073], [-2.723, 8.638, -13.079], [3.212, 4.592, -13.025], [1.942, 7.118, -13.011], [0.982, 8.892, -13.045], [-6.003, 7.651, -12.971], [-1.091, 13.215, -13.003], [3.5, 11.699, -13.02], [0.084, 10.691, -12.982], [-3.618, 10.476, -12.991], [-0.495, 4.278, -12.982], [-5.085, 5.85, -12.878], [2.209, 9.603, -11.549], [6.906, 8.057, -11.587], [1.005, 1.167, -11.497], [-0.423, 8.249, -11.56], [2.651, 5.914, -11.512], [4.563, 6.578, -11.5], [4.147, 10.294, -11.525], [-4.969, 9.93, -11.418], [0.856, 4.881, -11.429], [1.402, 12.738, -11.412], [-2.346, 11.03, -11.472], [-1.76, 3.63, -11.455], [-0.515, 11.939, -11.3], [-3.595, 6.285, -11.334], [4.494, 8.788, -10.402], [-3.047, 8.66, -10.465], [-0.769, 13.54, -10.375], [-1.103, 6.052, -10.436], [3.497, 11.575, -10.349], [0.185, 10.443, -10.3], [3.227, 4.582, -10.27], [0.359, 2.472, -10.285], [2.315, 7.376, -10.085], [-5.19, 5.87, -8.983], [2.186, 9.8, -8.996], [-1.612, 9.627, -8.9], [-1.626, 1.886, -8.887], [-5.513, 9.7, -8.823], [5.192, 5.814, -8.878], [1.458, 5.43, -8.773], [-2.61, 5.851, -8.685], [-5.711, 7.719, -7.568], [-2.027, 11.568, -7.566], [-1.968, 3.855, -7.541], [1.932, 7.632, -7.536], [1.984, 11.639, -7.537], [5.808, 7.665, -7.487], [-1.894, 7.74, -7.44], [1.886, 3.736, -7.302], [0.056, -0.028, -6.153], [-0.085, 3.839, -6.087], [3.846, 11.51, -6.106], [-3.842, 7.742, -6.114], [-3.84, 11.531, -6.074], [3.861, 7.701, -6.138], [0.033, 7.68, -6.125], [-0.018, 11.578, -6.202], [0.0, 1.923, -4.76], [0.0, 5.77, -4.76], [-3.846, 5.77, -4.76], [-3.846, 9.616, -4.76], [3.846, 5.77, -4.76], [3.846, 9.616, -4.76], [0.0, 9.616, -4.76], [0.0, 13.462, -4.76], [-5.77, 5.77, -3.4], [1.923, 1.923, -3.4], [-1.923, 1.923, -3.4], [-1.923, 5.77, -3.4], [-1.923, 9.616, -3.4], [5.77, 5.77, -3.4], [1.923, 5.77, -3.4], [1.923, 9.616, -3.4], [-5.77, 7.693, -2.04], [1.923, 3.846, -2.04], [-1.923, 3.846, -2.04], [-1.923, 7.693, -2.04], [-1.923, 11.539, -2.04], [5.77, 7.693, -2.04], [1.923, 7.693, -2.04], [1.923, 11.539, -2.04], [3.846, 11.539, -0.68], [-3.846, 7.693, -0.68], [0.0, 0.0, -0.68], [0.0, 3.846, -0.68], [0.0, 7.693, -0.68], [0.0, 11.539, -0.68], [3.846, 3.846, -0.68], [3.846, 7.693, -0.68], [-3.846, 5.77, 0.68], [-3.846, 9.616, 0.68], [0.0, 1.923, 0.68], [0.0, 5.77, 0.68], [0.0, 9.616, 0.68], [0.0, 13.462, 0.68], [3.846, 5.77, 0.68], [3.846, 9.616, 0.68], [-1.923, 1.923, 2.04], [-1.923, 5.77, 2.04], [1.923, 13.462, 2.04], [-5.77, 9.616, 2.04], [1.923, 5.77, 2.04], [1.923, 9.616, 2.04], [-1.923, 9.616, 2.04], [5.77, 5.77, 2.04], [-1.923, 3.846, 3.4], [-1.923, 7.693, 3.4], [-5.77, 7.693, 3.4], [1.923, 3.846, 3.4], [1.923, 7.693, 3.4], [1.923, 11.539, 3.4], [-1.923, 11.539, 3.4], [5.77, 7.693, 3.4], [0.0, 0.0, 4.76], [0.0, 3.846, 4.76], [-3.846, 3.846, 4.76], [-3.846, 7.693, 4.76], [3.846, 3.846, 4.76], [3.846, 7.693, 4.76], [0.0, 7.693, 4.76], [0.0, 11.539, 4.76], [0.004, 1.92, 6.118], [-0.075, 5.802, 6.15], [-3.834, 5.763, 6.109], [-3.832, 9.638, 6.067], [3.858, 5.773, 6.171], [3.869, 9.608, 6.098], [-0.078, 9.583, 6.161], [0.065, 13.457, 6.13], [-5.714, 9.538, 7.437], [1.929, 9.393, 7.39], [1.84, 5.689, 7.494], [-1.916, 2.024, 7.507], [1.997, 13.359, 7.531], [5.882, 5.87, 7.506], [-2.016, 5.978, 7.577], [-2.054, 9.712, 7.566], [6.551, 7.864, 8.754], [2.439, 7.52, 8.802], [1.519, 3.714, 8.822], [-2.136, 3.984, 8.81], [-4.981, 7.745, 8.806], [-2.272, 11.712, 8.846], [1.731, 11.17, 8.84], [-2.414, 7.877, 9.07], [-5.055, 5.467, 10.089], [3.783, 10.511, 9.879], [-0.739, 10.978, 10.394], [-0.361, 3.852, 10.349], [-6.925, 7.66, 10.317], [1.015, 8.358, 10.444], [5.578, 6.84, 10.541], [2.574, 4.797, 10.563], [-1.372, 1.496, 11.462], [3.217, 7.105, 11.397], [1.649, 2.526, 11.482], [-4.364, 7.754, 11.371], [1.56, 10.797, 11.443], [-1.321, 8.592, 11.482], [-3.719, 5.908, 11.522], [0.261, 6.062, 11.592], [-2.717, 4.19, 11.508], [-2.774, 12.335, 11.561], [0.066, 13.228, 11.642], [-2.101, 10.401, 11.568], [2.372, 8.938, 11.579], [-5.185, 8.966, 12.893], [-2.144, 2.786, 12.924], [1.008, 11.946, 13.051], [-0.641, 7.315, 12.994], [3.716, 9.557, 12.952], [-1.389, 12.799, 13.085], [3.906, 5.952, 13.009], [-4.989, 5.285, 13.044], [-2.447, 6.477, 13.056], [-6.999, 8.008, 13.041], [-3.374, 9.854, 13.037], [-0.318, 3.708, 13.056], [-0.785, 10.93, 13.101], [2.235, 4.889, 13.105], [5.69, 6.976, 13.11], [1.135, 8.316, 13.091], [0.16, 13.239, 14.508], [-2.916, 12.359, 14.489], [1.816, 2.465, 14.497], [-4.584, 7.726, 14.518], [-1.475, 1.586, 14.497], [-2.796, 4.026, 14.512], [0.04, 6.116, 14.539], [-1.267, 8.583, 14.566], [1.604, 10.779, 14.605], [2.473, 8.944, 14.532], [-2.134, 10.442, 14.576], [-3.711, 5.87, 14.551], [7.084, 7.435, 14.573], [0.941, 4.294, 14.598], [3.334, 7.104, 14.582], [1.205, 8.323, 16.08], [-0.334, 3.696, 16.085], [5.807, 6.822, 16.096], [-3.413, 9.872, 16.07], [-4.968, 5.27, 16.062], [-0.602, 7.372, 16.086], [-2.161, 2.79, 16.057], [4.02, 5.848, 16.072], [-5.221, 8.942, 16.062], [0.916, 12.034, 16.077], [3.732, 9.547, 16.064], [2.214, 4.909, 16.087], [-7.035, 8.014, 16.067], [-0.869, 11.049, 16.106], [-2.43, 6.46, 16.069], [1.578, 10.77, 17.602], [0.03, 6.144, 17.608], [-1.519, 1.544, 17.59], [-3.04, 12.311, 17.596], [-4.583, 7.695, 17.592], [3.374, 7.109, 17.604], [1.836, 2.482, 17.594], [0.281, 13.255, 17.606], [-1.249, 8.631, 17.606], [-2.795, 4.03, 17.587], [2.472, 8.938, 17.597], [0.937, 4.314, 17.596], [7.088, 7.41, 17.596], [-2.152, 10.466, 17.597], [-3.694, 5.862, 17.59], [1.218, 8.319, 19.127], [-0.332, 3.698, 19.106], [5.826, 6.781, 19.118], [-3.4, 9.844, 19.11], [-4.942, 5.246, 19.116], [-0.605, 7.393, 19.117], [-2.159, 2.786, 19.109], [4.008, 5.858, 19.118], [-5.224, 8.934, 19.113], [0.936, 12.012, 19.122], [3.721, 9.549, 19.118], [2.185, 4.94, 19.116], [-7.047, 8.018, 19.112], [-0.882, 11.087, 19.11], [-2.436, 6.483, 19.117], [1.576, 10.761, 20.648], [0.018, 6.146, 20.629], [-1.525, 1.525, 20.628], [-3.047, 12.303, 20.625], [-4.597, 7.689, 20.638], [3.377, 7.114, 20.652], [1.83, 2.492, 20.632], [0.301, 13.265, 20.634], [-1.224, 8.64, 20.637], [-2.793, 4.034, 20.631], [2.468, 8.933, 20.66], [0.918, 4.316, 20.629], [7.091, 7.396, 20.638], [-2.134, 10.47, 20.62], [-3.687, 5.87, 20.639]]}}, {"contact_face": "(100)", "contact_strains_percent": [6.0, -6.5], "area_angstrom2": 59.2, "formula": "N19Si69Ti39", "electron_barrier_eV": 0.33, "hole_barrier_eV": 0.78, "interface_energy_J_per_m2": 1.15, "rough_electron_barriers_at_the_semiconductors_upper_and_lower_faces_from_the_field_in_its_middle_eV": [0.21, 0.46], "k_mesh": [6, 4, 1], "largest_force_eV_per_angstrom": 0.039, "relaxation_settled": true, "thickest_mixed_layer_angstrom": 2.2, "contact_atoms": 58, "contact_atoms_over_3.6_angstrom_from_the_semiconductors": 29, "structure_from_the_learned_potential": {"lattice_angstrom": [[3.846, 3.846, 0.0], [-7.693, 7.693, 0.0], [0.809, 1.044, 35.125]], "species": ["N", "N", "N", "N", "N", "N", "Ti", "Ti", "Ti", "Ti", "Ti", "Ti", "Ti", "Ti", "N", "Si", "Si", "Si", "Si", "Si", "Si", "Si", "Si", "Si", "Si", "Si", "Si", "Si", "Si", "Si", "Si", "Si", "Si", "Si", "Si", "Si", "Si", "Si", "Si", "Si", "Si", "Si", "Si", "Si", "Si", "Si", "Si", "Si", "Si", "Si", "Si", "Si", "Si", "Si", "Si", "Si", "Si", "Si", "Si", "Si", "Si", "Si", "Si", "Si", "Si", "Si", "Si", "Si", "Si", "Si", "Si", "Si", "Si", "Si", "Si", "Si", "Si", "Si", "Si", "Ti", "Si", "Si", "Si", "Ti", "Ti", "Si", "Si", "Ti", "Ti", "Ti", "Ti", "N", "N", "N", "N", "Ti", "Ti", "Ti", "Ti", "Ti", "Ti", "Ti", "Ti", "N", "N", "N", "N", "Ti", "Ti", "Ti", "Ti", "Ti", "Ti", "Ti", "Ti", "N", "N", "N", "N", "Ti", "Ti", "Ti", "Ti", "Ti", "Ti", "Ti", "Ti"], "cartesian_positions_angstrom": [[3.497, 3.991, -13.341], [0.661, 5.074, -13.334], [0.164, 2.576, -13.305], [-4.7, 9.225, -13.257], [-2.264, 5.937, -13.234], [-5.206, 6.676, -13.166], [-0.488, 6.629, -12.583], [-6.4, 8.5, -12.477], [-1.441, 1.763, -12.498], [-3.561, 7.538, -12.43], [-4.538, 10.532, -11.669], [0.419, 3.78, -11.655], [-1.501, 9.225, -11.533], [-2.451, 4.812, -11.473], [-0.189, 7.657, -10.89], [-0.112, 1.409, -10.29], [-0.126, 6.054, -10.131], [-3.655, 8.876, -10.019], [-3.758, 6.568, -9.967], [1.902, 1.966, -9.107], [1.883, 5.706, -8.897], [-5.682, 5.784, -8.76], [-1.934, 5.798, -8.706], [1.889, 3.795, -7.541], [-5.805, 7.784, -7.545], [-1.912, 3.791, -7.496], [-1.851, 7.73, -7.377], [-0.025, 0.011, -6.156], [0.004, 3.83, -6.132], [0.059, 7.682, -6.076], [-3.867, 7.714, -6.139], [0.0, 1.923, -4.76], [0.0, 5.77, -4.76], [-3.846, 5.77, -4.76], [-3.846, 9.616, -4.76], [-5.77, 5.77, -3.4], [1.923, 1.923, -3.4], [-1.923, 1.923, -3.4], [-1.923, 5.77, -3.4], [-5.77, 7.693, -2.04], [1.923, 3.846, -2.04], [-1.923, 3.846, -2.04], [-1.923, 7.693, -2.04], [0.0, 7.693, -0.68], [-3.846, 7.693, -0.68], [0.0, 0.0, -0.68], [0.0, 3.846, -0.68], [-3.846, 5.77, 0.68], [-3.846, 9.616, 0.68], [0.0, 1.923, 0.68], [0.0, 5.77, 0.68], [-1.923, 1.923, 2.04], [-1.923, 5.77, 2.04], [-1.923, 9.616, 2.04], [-5.77, 9.616, 2.04], [-1.923, 3.846, 3.4], [-1.923, 7.693, 3.4], [-5.77, 7.693, 3.4], [1.923, 3.846, 3.4], [0.0, 0.0, 4.76], [0.0, 3.846, 4.76], [-3.846, 3.846, 4.76], [-3.846, 7.693, 4.76], [0.022, 1.912, 6.111], [-0.002, 5.77, 6.113], [-3.845, 5.783, 6.126], [-3.874, 9.611, 6.133], [1.942, 5.712, 7.425], [-1.924, 5.792, 7.486], [-5.786, 5.836, 7.469], [-5.778, 9.598, 7.535], [-1.894, 3.788, 8.721], [-1.992, 7.778, 8.814], [1.99, 3.835, 8.857], [-5.824, 7.698, 8.948], [-3.807, 3.87, 10.047], [0.02, 3.742, 10.076], [-3.846, 7.858, 10.402], [-3.993, 11.343, 10.486], [-5.696, 5.857, 10.731], [-2.955, 5.825, 11.222], [-0.458, 5.715, 11.208], [0.164, 1.917, 11.597], [-5.039, 9.362, 12.242], [-3.81, 3.905, 12.664], [-1.358, 3.245, 12.762], [-2.572, 8.494, 12.868], [-7.245, 7.457, 13.226], [-4.476, 6.61, 13.353], [1.315, 4.768, 13.298], [-1.696, 5.727, 13.465], [2.465, 3.048, 13.933], [-0.465, 4.103, 14.154], [-2.34, 9.85, 14.312], [-3.407, 5.048, 14.334], [0.689, 2.348, 14.77], [-4.139, 9.136, 14.959], [-1.26, 8.182, 15.141], [-2.222, 3.384, 15.107], [-0.258, 5.289, 15.909], [2.609, 4.296, 15.806], [-3.164, 6.267, 15.979], [-6.062, 7.265, 15.938], [-1.452, 6.913, 16.799], [1.459, 5.943, 16.736], [-4.34, 7.909, 16.733], [0.465, 1.186, 16.64], [-0.651, 2.781, 17.51], [-5.517, 9.556, 17.512], [-3.584, 3.742, 17.602], [-2.65, 8.565, 17.61], [-1.639, 5.666, 18.473], [1.238, 4.729, 18.422], [-4.565, 6.635, 18.459], [-7.434, 7.612, 18.406], [-0.468, 4.039, 19.272], [2.417, 3.078, 19.261], [-3.381, 5.015, 19.278], [-2.437, 9.824, 19.298], [-2.199, 3.374, 20.061], [0.701, 2.436, 20.1], [-1.248, 8.189, 20.149], [-4.126, 9.127, 20.175], [-0.263, 5.267, 21.057], [2.623, 4.322, 20.98], [-3.134, 6.244, 20.999], [-6.076, 7.191, 21.007]]}, "structure_relaxed_in_r2scan": {"lattice_angstrom": [[3.846, 3.846, 0.0], [-7.693, 7.693, 0.0], [0.917, 1.011, 35.08]], "species": ["N", "N", "N", "N", "N", "N", "Ti", "Ti", "Ti", "Ti", "Ti", "Ti", "Ti", "Ti", "N", "Si", "Si", "Si", "Si", "Si", "Si", "Si", "Si", "Si", "Si", "Si", "Si", "Si", "Si", "Si", "Si", "Si", "Si", "Si", "Si", "Si", "Si", "Si", "Si", "Si", "Si", "Si", "Si", "Si", "Si", "Si", "Si", "Si", "Si", "Si", "Si", "Si", "Si", "Si", "Si", "Si", "Si", "Si", "Si", "Si", "Si", "Si", "Si", "Si", "Si", "Si", "Si", "Si", "Si", "Si", "Si", "Si", "Si", "Si", "Si", "Si", "Si", "Si", "Si", "Ti", "Si", "Si", "Si", "Ti", "Ti", "Si", "Si", "Ti", "Ti", "Ti", "Ti", "N", "N", "N", "N", "Ti", "Ti", "Ti", "Ti", "Ti", "Ti", "Ti", "Ti", "N", "N", "N", "N", "Ti", "Ti", "Ti", "Ti", "Ti", "Ti", "Ti", "Ti", "N", "N", "N", "N", "Ti", "Ti", "Ti", "Ti", "Ti", "Ti", "Ti", "Ti"], "cartesian_positions_angstrom": [[3.455, 4.024, -13.376], [0.61, 5.088, -13.36], [0.074, 2.616, -13.332], [-4.755, 9.276, -13.255], [-2.311, 5.97, -13.248], [-5.255, 6.729, -13.181], [-0.533, 6.637, -12.588], [-6.426, 8.49, -12.472], [-1.498, 1.74, -12.488], [-3.612, 7.59, -12.438], [-4.579, 10.586, -11.699], [0.353, 3.8, -11.737], [-1.543, 9.266, -11.588], [-2.503, 4.853, -11.534], [-0.182, 7.658, -10.926], [-0.118, 1.469, -10.283], [-0.085, 6.046, -10.15], [-3.728, 8.853, -10.028], [-3.77, 6.566, -9.98], [1.88, 1.955, -9.039], [1.886, 5.722, -8.867], [-5.713, 5.78, -8.804], [-1.932, 5.79, -8.73], [1.887, 3.805, -7.52], [-5.809, 7.758, -7.533], [-1.912, 3.804, -7.476], [-1.863, 7.729, -7.408], [-0.025, 0.006, -6.145], [0.002, 3.837, -6.12], [0.042, 7.684, -6.084], [-3.864, 7.709, -6.142], [0.0, 1.923, -4.76], [0.0, 5.77, -4.76], [-3.846, 5.77, -4.76], [-3.846, 9.616, -4.76], [-5.77, 5.77, -3.4], [1.923, 1.923, -3.4], [-1.923, 1.923, -3.4], [-1.923, 5.77, -3.4], [-5.77, 7.693, -2.04], [1.923, 3.846, -2.04], [-1.923, 3.846, -2.04], [-1.923, 7.693, -2.04], [0.0, 7.693, -0.68], [-3.846, 7.693, -0.68], [0.0, 0.0, -0.68], [0.0, 3.846, -0.68], [-3.846, 5.77, 0.68], [-3.846, 9.616, 0.68], [0.0, 1.923, 0.68], [0.0, 5.77, 0.68], [-1.923, 1.923, 2.04], [-1.923, 5.77, 2.04], [-1.923, 9.616, 2.04], [-5.77, 9.616, 2.04], [-1.923, 3.846, 3.4], [-1.923, 7.693, 3.4], [-5.77, 7.693, 3.4], [1.923, 3.846, 3.4], [0.0, 0.0, 4.76], [0.0, 3.846, 4.76], [-3.846, 3.846, 4.76], [-3.846, 7.693, 4.76], [0.032, 1.919, 6.111], [-0.013, 5.769, 6.1], [-3.871, 5.782, 6.126], [-3.865, 9.611, 6.145], [1.934, 5.715, 7.397], [-1.94, 5.792, 7.457], [-5.791, 5.844, 7.508], [-5.774, 9.61, 7.543], [-1.924, 3.794, 8.684], [-2.03, 7.743, 8.806], [2.013, 3.864, 8.851], [-5.854, 7.734, 8.998], [-3.826, 3.853, 10.037], [0.004, 3.751, 10.007], [-3.857, 7.84, 10.42], [-4.03, 11.325, 10.552], [-5.673, 5.811, 10.722], [-2.942, 5.785, 11.204], [-0.471, 5.701, 11.182], [0.311, 1.991, 11.549], [-4.935, 9.412, 12.284], [-3.751, 3.847, 12.685], [-1.302, 3.116, 12.811], [-2.499, 8.468, 12.896], [-7.192, 7.463, 13.22], [-4.408, 6.591, 13.32], [1.288, 4.661, 13.233], [-1.66, 5.704, 13.452], [2.511, 3.058, 13.945], [-0.425, 4.049, 14.161], [-2.281, 9.829, 14.307], [-3.359, 5.043, 14.325], [0.779, 2.386, 14.867], [-4.082, 9.161, 14.989], [-1.186, 8.219, 15.18], [-2.178, 3.45, 15.165], [-0.212, 5.316, 15.849], [2.663, 4.32, 15.752], [-3.111, 6.299, 15.925], [-6.009, 7.285, 15.869], [-1.418, 6.898, 16.782], [1.486, 5.926, 16.713], [-4.3, 7.888, 16.706], [0.498, 1.162, 16.634], [-0.644, 2.703, 17.539], [-5.497, 9.473, 17.534], [-3.571, 3.675, 17.621], [-2.624, 8.486, 17.647], [-1.621, 5.598, 18.392], [1.258, 4.644, 18.339], [-4.55, 6.555, 18.359], [-7.411, 7.523, 18.322], [-0.446, 4.021, 19.225], [2.443, 3.05, 19.22], [-3.345, 5.005, 19.231], [-2.396, 9.796, 19.27], [-2.176, 3.396, 20.036], [0.727, 2.454, 20.08], [-1.183, 8.215, 20.142], [-4.079, 9.134, 20.148], [-0.212, 5.277, 20.962], [2.669, 4.299, 20.898], [-3.078, 6.298, 20.908], [-6.036, 7.205, 20.932]]}}], "notes_on_the_results": {"notes": ["in 1 of its 2 cells the two crystals have mixed, so the interface isn't abrupt: the barrier there is that of the mixed layer found, and not of the contact's own crystal and face, and the interface energy includes the heat of that reaction, as far as this thin cell and short search let it go", "the search could add or remove atoms at the chemical potentials given, as if from a reservoir, and the interface energy includes what that gained; had the two crystals been their only source, with pure elements left over, the same cells would give 1.75 J/m², or less if those elements reacted in turn"]}, "run_times": ["structure search with the learned potential PET-MAD, 4 runs (127 to 277 atoms): 736 to 1,256 s each on 16 vCPUs (AMD EPYC).", "r²SCAN relaxation in our DFT code (277 atoms): 210 s on 60 vCPUs (AMD EPYC).", "r²SCAN single point in our DFT code (277 atoms): 1,194 s on 60 vCPUs (AMD EPYC).", "r²SCAN relaxation in our DFT code (127 atoms): 227 s on 16 vCPUs (AMD EPYC).", "r²SCAN single point in our DFT code (127 atoms): 127 s on 16 vCPUs (AMD EPYC)."]}